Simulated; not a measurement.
{"formula": "GeO2", "space_group": "P6_222", "property": "Bader charges", "method": {"name": "r²SCAN, with Bader's analysis of the density", "program": "our DFT code", "known_error": "In our tests on over 100 crystals, our DFT code's and VASP's mean charges of an element differed by 0.01 e in the median, and by about 0.3 e at most, in perchlorates, where our DFT code's match a calculation with all the electrons."}, "notes": ["A Bader charge is not an oxidation state: in a salt it's usually smaller, and in an alloy it also counts how the atoms share the space.", "Our own script averages the atoms' charges, and gives any maximum of the density on a bond between two like atoms of a non-metal or metalloid to those atoms.", "The remaining notes are on the crystal's structure and ground state.", "The gap in r²SCAN is typically 20 to 30% too narrow, by our tests."], "values": {"mean_charges_e": {"Ge": 2.61, "O": -1.31}, "mean_basin_volumes_Å3": {"Ge": 7.9, "O": 20.0}}, "structure": {"cell": {"a": 5.369, "c": 5.888}, "sites": [["Ge", "3c", 0.5, 0, 0], ["O", "6j", 0.1994, 0.3988, 0.5]], "relaxed_in": "r²SCAN", "starting_structure": "a calculated one from the Alexandria database"}, "ground_state": {"method": "r²SCAN", "program": "our DFT code", "energy_above_hull_meV_per_atom": 134, "magnetic_order": "none"}, "notes_on_the_results": {"notes": ["The basins leave out 2% of the cell, where the density is under 0.001 electrons per bohr³.", "The remaining notes are on the crystal's structure and ground state.", "The crystal lies 134 meV per atom above another structure of this formula, one from the Materials Project in space group P4_2/mnm."]}, "run_times": {"this_property": ["Our DFT code, r²SCAN single point with Bader charges (9 atoms, 7×7×7 k-mesh): 13 s on 4 vCPUs (Intel Xeon)."]}}